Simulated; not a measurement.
{"title": "In in place of Ga, by its depth in H-covered GaN(0001)", "sort": "surface segregation", "process": "epitaxy on GaN from the vapour, or its doping, pretreatment or contamination", "equation": "In (deep) + Ga (shallow) → In (shallow) + Ga (deep)", "surface": "H-covered GaN(0001): the face that ends in Ga. Three top atoms in four bear H.", "series": [{"series": "surface segregation, as the dopant changes (its sublattice: cation sites; crystal: GaN; face: (0001); cover: H; with one top atom in four uncovered)", "what_changes": "the dopant", "here": "In"}, {"series": "surface segregation, as the crystal changes (dopant: In; its sublattice: cation sites; face: (0001); cover: H; with one top atom in four uncovered)", "what_changes": "the crystal", "here": "GaN"}, {"series": "surface segregation, as the face changes (dopant: In; its sublattice: cation sites; crystal: GaN; cover: H)", "what_changes": "the face", "here": "(0001), with one top atom in four uncovered"}], "method": {"slab": "The slab has 10 atomic layers, and was built at the bulk's r²SCAN+rVV10 lattice constants. Its lowest two layers are held, as is the underside's ending of H on three dangling bonds in four and BF₃ on the fourth. The top's reconstruction and cover were chosen, and weren't tested against others. The dopant was relaxed from the lattice's sites. No other form, such as an interstitial, was searched for. For this record DFT relaxed all but the 45 held atoms of the slab's 150 (Ga₅₉InB₃N₆₀H₁₈F₉), in a periodic cell of 11.01 by 11.01 Å at 120° (1.05 nm²) that is 27.5 Å high.", "dft": "Plane-wave PAW DFT in our DFT code, with a cutoff of 570 eV (around which the plane waves fade out), a 2×2 mesh of k-points shifted from Γ by 0.5 and 0.5 of a step, Gaussian smearing of 0.02 eV and a dipole correction. Structures were converged on r²SCAN+rVV10's own forces, to 0.03 eV/Å unless a doubt says otherwise, by our optimiser, in which a learned potential only chooses the next point. Each energy is then a single point with a search for lower electronic states, magnetic ones included. The values in HSE06-D3(BJ), rev-vdW-DF2, RPBE and ωB97M-V are such single points on r²SCAN+rVV10's structures, and not those methods' own minima or saddles. RPBE has no dispersion term, so can put a state that dispersion binds, as it does a large adsorbed molecule, far too high.", "search": "Each slab was relaxed by DFT from the built lattice, with no search for rebuilt forms, so a lower form may exist."}, "known_errors": ["This sort of step missed our check against measurements. Against 6 measured segregation enthalpies on Si(001) and Ge(001), r²SCAN+rVV10 was off by 0.29 eV on average (53% of their mean size), and too low in 4. On the same structures the error was 0.30 eV (53%) in HSE06-D3(BJ), 0.26 eV (47%) in rev-vdW-DF2, 0.28 eV (51%) in RPBE. Of 9 differences over 0.3 eV between those cases, r²SCAN+rVV10 had the right sign in 8, and was off by 0.39 eV (72%) on average. The references are all one laboratory's, from growth that may not have reached equilibrium, and no compound was checked.", "On our structures, mostly of non-metals, VASP's single points repeated 133 of r²SCAN+rVV10's barriers to 0.008 eV on average (1% of their mean size), and 159 reaction energies to 0.012 eV (1%). A finer k-mesh moved such values by under 0.01 eV on average (under 1%), and by 0.17 eV at most.", "Segregation energies can depend more on the k-mesh than that average, where the dopant gives a carrier. A dopant can also give its carrier to the surface's own states, and its energy then needn't have levelled off by the deep reference's layer.", "Energies are electronic ones, extrapolated to no smearing, with no zero-point, thermal or entropy terms and no spin–orbit coupling. They hold for this slab and coverage, and the slab's size wasn't varied for this case."], "values": [{"quantity": "segregation energy to the top atomic layer (a covered site)", "definition": "The neutral slab's energy with the In atom there, less that with it in the fifth atomic layer, so it's negative where the shallower site is favoured. There is one In atom to 105 Å² of the face, so neither state is the dilute bulk's. Where a layer has several such sites, the lowest counts. In a covered site the In atom starts bonded to that site's H.", "eV": {"r²SCAN+rVV10": -0.43, "HSE06-D3(BJ)": -0.41, "rev-vdW-DF2": -0.42, "RPBE": -0.44, "ωB97M-V": -0.45}, "agreement": "The slab's 4 methods with dispersion agree on the sign, and span 0.04 eV, or 9% of r²SCAN+rVV10's value. RPBE, without dispersion, has the same sign as r²SCAN+rVV10."}, {"quantity": "segregation energy to the top atomic layer (a threefold site)", "definition": "As for the value before, at this site.", "eV": {"r²SCAN+rVV10": -0.2, "HSE06-D3(BJ)": -0.15, "rev-vdW-DF2": -0.18, "RPBE": -0.15, "ωB97M-V": -0.15}, "agreement": "The slab's 4 methods with dispersion agree on the sign, and span 0.05 eV, or 25% of r²SCAN+rVV10's value. RPBE, without dispersion, has the same sign as r²SCAN+rVV10."}, {"quantity": "segregation energy to the third atomic layer", "definition": "As for the value before, at this site.", "eV": {"r²SCAN+rVV10": 0.01, "HSE06-D3(BJ)": 0.02, "rev-vdW-DF2": -0.01, "RPBE": -0.04, "ωB97M-V": 0.01}, "agreement": "The slab's 4 methods with dispersion lie on both sides of zero, and span 0.03 eV."}], "states": {"about": "All of these are r²SCAN+rVV10's, unless a key names another method. An atom's number is its place in the cell, and a bonded neighbour is any atom within about 1.3 times the sum of the covalent radii, which at a saddle can be a mere contact. A slab's gap and edges are those of the whole thin slab at its k-points, surface states and underside included, so they aren't the material's own. Those points omit Γ, so they can overstate even the slab's gap, and serve only to compare states. The dipole is the whole cell's, and is positive where its positive end is on top.", "each": [{"state": "In in the top atomic layer (a covered site)", "formula": "Ga₅₉InB₃N₆₀H₁₈F₉", "forms_relaxed_by_dft": 1, "bonded_neighbours_Å": {"In6": "H149 1.71, N17 2.16, N16 2.17, N20 2.17"}, "bader_charges_e": {"In6": 1.41}, "gap_eV": {"r²SCAN+rVV10": 3.1, "HSE06-D3(BJ)": 3.98}, "band_edges_from_the_vacuum_eV": {"r²SCAN+rVV10": {"highest_filled": -7.04, "lowest_empty": -3.94}, "HSE06-D3(BJ)": {"highest_filled": -7.56, "lowest_empty": -3.58}}, "dipole_e_Å": 0.63, "positions_Å": "In6 3.64 3.18 19.38; N16 4.64 1.53 18.37; N17 1.74 3.18 18.36; N20 4.64 4.82 18.37; H149 3.69 3.18 21.08"}, {"state": "In in the top atomic layer (a threefold site)", "formula": "Ga₅₉InB₃N₆₀H₁₈F₉", "forms_relaxed_by_dft": 1, "bonded_neighbours_Å": {"In1": "N16 2.07, N23 2.07, N13 2.07"}, "bader_charges_e": {"In1": 1.53}, "gap_eV": {"r²SCAN+rVV10": 2.65, "HSE06-D3(BJ)": 3.51}, "band_edges_from_the_vacuum_eV": {"r²SCAN+rVV10": {"highest_filled": -6.97, "lowest_empty": -4.32}, "HSE06-D3(BJ)": {"highest_filled": -7.49, "lowest_empty": -3.98}}, "dipole_e_Å": 0.68, "positions_Å": "In1 3.67 0.00 18.88; N13 1.67 0.00 18.35; N16 4.67 1.73 18.35; N23 4.67 -1.73 18.35"}, {"state": "In in the third atomic layer", "formula": "Ga₅₉InB₃N₆₀H₁₈F₉", "forms_relaxed_by_dft": 2, "bonded_neighbours_Å": {"In29": "N17 2.09, N42 2.12, N43 2.12, N39 2.12"}, "bader_charges_e": {"In29": 1.58}, "gap_eV": {"r²SCAN+rVV10": 3.11, "HSE06-D3(BJ)": 4.0}, "band_edges_from_the_vacuum_eV": {"r²SCAN+rVV10": {"highest_filled": -7.1, "lowest_empty": -3.99}, "HSE06-D3(BJ)": {"highest_filled": -7.63, "lowest_empty": -3.63}}, "dipole_e_Å": 0.62, "positions_Å": "N17 1.83 3.18 18.62; In29 1.83 3.18 16.53; N39 0.85 1.48 15.72; N42 3.79 3.18 15.72; N43 0.85 4.88 15.72"}, {"state": "In in the fifth atomic layer", "formula": "Ga₅₉InB₃N₆₀H₁₈F₉", "forms_relaxed_by_dft": 2, "bonded_neighbours_Å": {"In49": "N61 2.11, N71 2.11, N64 2.11, N37 2.13"}, "bader_charges_e": {"In49": 1.58}, "gap_eV": {"r²SCAN+rVV10": 3.1, "HSE06-D3(BJ)": 3.98}, "band_edges_from_the_vacuum_eV": {"r²SCAN+rVV10": {"highest_filled": -7.15, "lowest_empty": -4.05}, "HSE06-D3(BJ)": {"highest_filled": -7.68, "lowest_empty": -3.7}}, "dipole_e_Å": 0.59, "positions_Å": "N37 3.67 0.00 16.00; In49 3.67 0.00 13.87; N61 1.69 0.00 13.13; N64 4.65 1.71 13.14; N71 4.65 -1.71 13.14"}]}, "run_times": ["r²SCAN+rVV10 relaxation in our DFT code, with the learned potential PET-MAD choosing the steps, 6 runs (150 atoms): 119 to 210 s each on 16 vCPUs (AMD EPYC).", "r²SCAN+rVV10 single point in our DFT code, with a search for lower electronic states, 6 runs (150 atoms): 216 to 292 s each on 16 vCPUs (AMD EPYC, Intel Xeon).", "rev-vdW-DF2 single point in our DFT code, with a search for lower electronic states, 4 runs (150 atoms): 160 to 189 s each on 16 vCPUs (AMD EPYC).", "RPBE single point in our DFT code, with a search for lower electronic states, 4 runs (150 atoms): 140 to 201 s each on 16 vCPUs (AMD EPYC, Intel Xeon).", "HSE06-D3(BJ) single point in our DFT code, with a search for lower electronic states, 4 runs (150 atoms): 28 to 32 s each on one H200.", "ωB97M-V single point in our DFT code, with a search for lower electronic states, 4 runs (150 atoms): 69 to 76 s each on one H200."]}